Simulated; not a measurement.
{"formula": "Ba8InAl2", "space_group": "Immm", "property": "Bader charges", "method": {"name": "r²SCAN, with Bader's analysis of the density", "program": "our DFT code", "known_error": "In our tests on over 100 crystals, our DFT code's and VASP's mean charges of an element differed by 0.01 e in the median, and by about 0.3 e at most, in perchlorates, where our DFT code's match a calculation with all the electrons."}, "notes": ["Sites are numbered by element in the order of the structure's list, and are given only where an element's atoms differ by 0.05 e or more.", "A Bader charge is not an oxidation state: in a salt it's usually smaller, and in an alloy it also counts how the atoms share the space.", "Our own script averages the atoms' charges, and gives any maximum of the density on a bond between two like atoms of a non-metal or metalloid to those atoms.", "Electrons between the atoms, as in an electride, count as an atom's unless the density has a maximum there."], "caution": "The crystal's structure or ground state is in some doubt; see the notes after the results.", "values": {"mean_charges_e": {"Ba": 0.82, "In": -2.2, "Al": -2.17}, "charges_of_unlike_sites_e": {"Ba1": 0.7, "Ba2": 0.78, "Ba3": 0.89}, "mean_basin_volumes_Å3": {"Ba": 37.1, "In": 63.6, "Al": 58.3}}, "structure": {"cell": {"a": 5.851, "b": 9.321, "c": 17.503}, "sites": [["Ba", "4g", 0, 0.3123, 0], ["Ba", "4i", 0, 0, 0.1471], ["Ba", "8l", 0, 0.2188, 0.3429], ["In", "2b", 0, 0.5, 0.5], ["Al", "4j", 0.5, 0, 0.3127]], "relaxed_in": "r²SCAN", "starting_structure": "a calculated one from the Alexandria database"}, "ground_state": {"method": "r²SCAN", "program": "our DFT code", "energy_above_hull_meV_per_atom": 66, "magnetic_order": "ferromagnetic", "kind_of_order_is_decided_in_this_method": false}, "notes_on_the_results": {"notes": ["The remaining notes are on the crystal's structure and ground state.", "The magnetic order is undecided, since a rougher run with opposed spins, which are slight within the atomic spheres, ended near or below parallel spins and wasn't followed up. DFT often gives a metal weak moments that the real one lacks, so this one's may not be real."]}, "run_times": {"this_property": ["Our DFT code, r²SCAN single point with Bader charges (11 atoms, 192 k-points, spin-polarised): 36 s on 16 vCPUs (AMD EPYC)."]}}